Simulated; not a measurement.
{"formula": "TaCo3", "space_group": "Pm-3m", "property": "magnetic ordering temperature, exchange couplings and magnons", "method": {"name": "r²SCAN linear response, with a classical Monte Carlo", "program": "The DFT code and UppASD 6.0.2"}, "notes": ["The spins are turned slightly, with all the electrons free to relax, and the energy is mapped on E = −Σ J e·e over pairs of unit vectors, so a positive J favours parallel spins.", "The Curie–Weiss temperature is much rougher than an ordering temperature, and can have the wrong sign where couplings compete.", "A coupling's neighbours are the number of such pairs that an atom of its first site has, on average.", "The values leave out spin–orbit coupling.", "The remaining notes are on the crystal's structure and ground state.", "A real form can lie above another if it is made at high pressure or temperature. DFT can also misrank two forms, as r²SCAN puts rutile above anatase, and hcp Co above bcc.", "r²SCAN puts the magnetic metals Cr, Fe and Co too low in energy beside many of their compounds, so one that has been made can seem unstable, most of all where that element is among its competing phases.", "r²SCAN can give a metal moments that are too large, or that the real one lacks, and can choose the wrong order."], "caution": "Some of these results are doubtful; see the notes after them.", "structure": {"cell": {"a": 3.619}, "sites": [["Ta", "1a", 0, 0, 0], ["Co", "3c", 0, 0.5, 0.5]], "relaxed_in": "r²SCAN", "starting_structure": "a measured one from the Crystallography Open Database"}, "values": {"curie_temperature_K": 271, "mean_field_temperature_K": 350, "curie_weiss_temperature_K": 350, "model_keeps_the_order": true, "magnon_bandwidth_meV": 406, "spin_wave_stiffness_meV_Å2": 311, "exchange_stiffness_pJ_per_m": 4.8, "mean_spins_with_what_they_induce_μB": {"Co": 0.61}, "chief_couplings": [{"pair": "Co–Co", "distance_Å": 2.56, "neighbours": 8, "J_meV": 9.1}, {"pair": "Co–Co", "distance_Å": 3.62, "neighbours": 2, "J_meV": 4.6}, {"pair": "Co–Co", "distance_Å": 3.62, "neighbours": 4, "J_meV": 0.3}, {"pair": "Co–Co", "distance_Å": 4.43, "neighbours": 16, "J_meV": 0.8}, {"pair": "Co–Co", "distance_Å": 5.12, "neighbours": 8, "J_meV": -0.47}, {"pair": "Co–Co", "distance_Å": 5.12, "neighbours": 4, "J_meV": 0.19}, {"pair": "Co–Co", "distance_Å": 5.72, "neighbours": 16, "J_meV": -0.14}, {"pair": "Co–Co", "distance_Å": 6.27, "neighbours": 8, "J_meV": 0.33}]}, "ground_state": {"method": "r²SCAN", "program": "dft", "energy_above_hull_meV_per_atom": 28, "magnetic_order": "ferromagnetic"}, "notes_on_the_results": {"notes": ["In this calculation it is a metal. The moment on Ta (0.43 μB) counts as induced, and not as a spin. Induced moments are by Hirshfeld's partitioning.", "All of one atom's couplings add up to: Co +90.5 meV. The model fades them out between 12 and 24 Å, and each sum is of the faded ones, though the chief couplings are given whole.", "In the model this order is stable against every small turn, so no spiral, canting or other order lies lower.", "Moments this small change their size as they turn, which the model leaves out, so the temperatures may be wrong by a factor of two or more.", "The magnons are from linear spin-wave theory without anisotropy. The higher magnons would be broadened by the electrons' spin flips. The model holds these small moments at a fixed size, so its magnons may be far off.", "The response is on a k-mesh of 2,048 points, with a smearing of 0.1 eV.", "A metal's distant couplings converge slowly. In our test on 142 metals of up to 16 atoms, by the force theorem, a k-mesh 1.5 times as fine, with the couplings faded out by 36 Å, changed the mean-field temperature by a median 1%. It changed those stiffnesses and magnon speeds that we would give as values by a median 3%, and one in ten by over 14%, and it reversed the order's stability against small turns in 9 of the metals.", "The remaining notes are on the crystal's structure and ground state.", "Another structure of this formula, a measured one (COD 1538487) in space group R-3m, lies 7 meV per atom below the crystal."]}, "run_times": {"this_property": ["r²SCAN single point (4 atoms, 500 k-points, spin-polarised, light settings): 4 s on 4 vCPUs (AMD EPYC).", "r²SCAN single point with exchange couplings (4 atoms, 2,048 k-points, spin-polarised): 11 min on 4 vCPUs (Intel Xeon).", "UppASD, classical Heisenberg Monte Carlo temperature scan with the model's ground state and spin waves (3 spins and 5,502 couplings per cell, supercells of some thousands of spins): 12 min on 4 vCPUs (AMD EPYC).", "Together these used 93 vCPU-minutes."]}}